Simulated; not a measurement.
{"material": "amorphous Hf₄₉Al₄₀Zn₁₁ oxide", "nominal_atomic_percent": {"Al": 14.87, "Hf": 18.22, "O": 62.83, "Zn": 4.09}, "how_its_cells_were_made": "The learned potential PET-MAD-S 1.6 cooled 6 melts of about 99 atoms (starting temperature 4100 to 4400 K) at 90 to 96 K/ps, with its pressure corrected to DFT's, to 45% of their starting temperature, and then to 300 K in a few ps. VASP, in r²SCAN+rVV10 without spin, then relaxed each glass's atoms and volume at 0 K. Springs kept the hot anions from pairing. So fast a quench leaves more disorder than a real glass has, and the composition may really crystallise or unmix.", "cell": "Number 1 of 6. One cell's values scatter about the glass's.", "atoms_in_the_cell": {"Al": 14, "Hf": 18, "O": 61, "Zn": 4}, "structure": {"method": "A learned potential's quench, last relaxed in r²SCAN+rVV10 by our DFT code.", "cubic_cell_side_angstrom": 10.502, "positions_angstrom": {"Al": [[2.48, 8.62, 7.72], [2.95, 0.48, 2.08], [7.35, 7.03, 5.01], [6.29, 2.53, 8.27], [3.71, 6.93, 5.64], [4.9, 9.12, 3.61], [8.56, 4.33, 5.02], [5.52, 4.73, 0.17], [8.14, 9.33, 8.66], [3.94, 3.94, 8.09], [4.5, 8.19, 0.98], [9.59, 8.52, 0.15], [1.87, 6.77, 0.13], [10.29, 0.52, 3.42]], "Hf": [[8.94, 3.37, 9.56], [6.95, 6.62, 2.01], [0.42, 1.49, 0.9], [10.15, 6.75, 2.52], [3.33, 3.59, 3.09], [8.04, 9.53, 4.24], [5.8, 1.59, 4.04], [5.56, 4.69, 5.35], [1.27, 5.68, 8.0], [5.34, 7.11, 8.68], [4.08, 0.55, 9.63], [9.03, 1.5, 6.38], [5.58, 9.88, 6.59], [8.65, 6.45, 7.73], [7.31, 0.38, 1.23], [0.25, 7.96, 5.75], [0.62, 0.31, 8.48], [8.22, 3.41, 2.13]], "O": [[9.0, 10.15, 2.53], [8.65, 1.83, 0.58], [5.37, 3.53, 7.13], [6.47, 10.21, 3.09], [6.64, 3.49, 9.74], [1.61, 5.16, 9.95], [6.31, 8.51, 5.06], [0.52, 1.54, 6.93], [3.73, 2.59, 9.21], [5.71, 6.65, 0.27], [0.19, 2.2, 9.5], [9.73, 3.29, 5.7], [1.27, 0.35, 2.59], [5.66, 0.65, 0.27], [9.09, 0.06, 7.88], [2.51, 0.83, 0.39], [4.55, 8.81, 9.81], [1.68, 2.96, 1.6], [4.69, 0.02, 4.89], [3.63, 8.05, 4.31], [6.78, 4.69, 1.55], [6.39, 5.93, 3.96], [2.14, 7.09, 6.48], [2.61, 10.28, 8.42], [2.39, 4.23, 7.26], [0.49, 7.59, 0.84], [9.34, 7.98, 8.88], [7.23, 0.57, 5.55], [3.17, 7.07, 1.2], [8.69, 8.02, 5.99], [2.04, 7.4, 8.96], [8.64, 7.25, 1.12], [9.76, 4.97, 8.55], [8.0, 2.5, 7.82], [7.02, 6.08, 8.63], [4.17, 8.52, 7.12], [7.73, 5.55, 6.01], [9.38, 4.27, 0.76], [7.19, 3.28, 4.64], [1.28, 5.61, 2.66], [4.18, 4.23, 1.29], [6.8, 2.05, 2.36], [4.63, 3.11, 4.59], [4.01, 1.69, 2.78], [0.88, 9.22, 7.12], [1.81, 3.17, 4.29], [9.87, 2.16, 2.83], [5.62, 7.99, 2.36], [3.74, 5.42, 4.45], [6.74, 8.68, 7.87], [9.15, 4.91, 3.42], [8.26, 7.56, 3.54], [10.38, 6.14, 6.5], [3.89, 9.55, 2.1], [5.54, 0.88, 7.98], [8.0, 9.51, 10.39], [0.06, 10.13, 10.37], [9.74, 0.01, 4.98], [4.42, 5.25, 9.16], [0.44, 8.0, 3.82], [4.98, 6.21, 6.64]], "Zn": [[2.69, 3.67, 0.09], [0.5, 3.84, 3.06], [1.27, 3.07, 6.06], [2.84, 6.78, 3.07]]}}, "density": {"method": "The volume that VASP's r²SCAN+rVV10 gave after the learned potential's quench.", "known_error": "It was 4% from the measured density (root mean square) in 45 oxide glasses and dense films.", "g_per_cm3": 6.92}, "thermal_conductivity": {"method": "Calculated by the harmonic theory of Allen and Feldman, in r²SCAN+rVV10 without spin, by our plane-wave PAW DFT code. That relaxed the cell's atoms again at its volume, to 0.003 eV/Å, and found its force constants by perturbation theory, at 500 eV and Γ. They were interpolated to 4×4×4 wavevectors, with the long-ranged forces of the Born charges. A mode's diffusivity sums its couplings to the others by the heat flux, and we gave that sum's delta function a Gaussian's standard deviation of 1.3 meV, which is four spacings of the lower half of the modes. The modes have Bose–Einstein statistics, and the structure is frozen at every temperature. Anharmonicity, the long free paths of sound waves, any electrons' heat and a film's interfaces are left out.", "known_error": "It usually reads low, and it failed its check on films. For about 55 bulk oxide glasses at room temperature, it gave a median 0.8 of the measured value, and 0.65 to 1.1 for eight in ten. About a quarter of those were measured as diffusivities, which we multiplied by our own heat capacities. For 19 oxide and nitride films the median was 0.8 too, but that range was 0.5 to 1.6, and it predicted the changes between one laboratory's films no better than assuming none. In–Zn and In–Ga–Zn oxides read 0.45 to 0.75, and no oxide of Hf or Zr could be checked. Other temperatures are nearly unchecked, and the cold values can be much lower still, as Si₃N₄'s was at 100 K.", "at_300_k_w_per_m_k": 0.795, "along_x_y_and_z_at_300_k_w_per_m_k": [0.795, 0.809, 0.783], "by_temperature_w_per_m_k": {"100 K": 0.363, "150 K": 0.517, "200 K": 0.638, "250 K": 0.729, "300 K": 0.795, "400 K": 0.881, "500 K": 0.93, "600 K": 0.96}}, "dielectric_response": {"method": "Perturbation theory in r²SCAN+rVV10 by our DFT code, on a shifted 2×2×2 mesh, with the ions' part from the harmonic modes at Γ. One soft mode can dominate that part in a cell.", "known_error": "These weren't themselves checked against measurements. In 356 oxide cells both constants were a median 2% above those of a method in VASP, whose static constant erred by about 25% against measured oxides. That one was 1.6 to 1.8 times too high for five of nine films with much La or Zr, and only 0.4 to 0.6 of the four highest measured constants, those of Nb₂O₅, SrTa₂O₆, LaLuO₃ and a bismuth borate.", "electronic_dielectric_constant": 3.71, "static_dielectric_constant": 15.1, "mean_born_charges_e": {"Al": 2.91, "Hf": 4.77, "O": -2.22, "Zn": 2.16}}, "run_times": ["r²SCAN+rVV10 relaxation, perturbation theory with a field and Allen–Feldman sums in our DFT code (97 atoms): 592 s on 16 vCPUs (AMD EPYC)."]}